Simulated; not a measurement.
{"formula": "Li2In2SiS6", "space_group": "Cc", "property": "relaxed structure and ground state", "method": {"name": "RPBE", "program": "dft", "in_general": "The crystal is relaxed with density functional theory in a plane-wave PAW code, using RPBE, a GGA functional, with spin. DFT starts from a learned potential's guess (PET-MAD or PET-OMat) where that lies near the starting structure, and from the starting structure too where the guess goes far. A few collinear magnetic orders are tried wherever a moment survives, and the relaxation keeps the starting symmetry unless such an order lowers it. All this is at 0 K, for perfectly ordered crystals, without zero-point energy, spin–orbit coupling, a Hubbard U or long-range dispersion forces."}, "values": {"volume_Å3_per_atom": 24.33, "density_g_per_cm3": 2.88, "formation_energy_eV_per_atom": -0.838, "band_gap_eV": 2.22, "least_direct_gap_eV": 2.22, "magnetic_order": "none"}, "structure": {"cell": {"a": 12.466, "b": 7.32, "c": 12.46, "beta": 109.67}, "sites": [["Li", "4a", 0, 0.1016, 0], ["Li", "4a", 0.2074, 0.2929, 0.6599], ["In", "4a", 0.0174, 0.4032, 0.3075], ["In", "4a", 0.3455, 0.0641, 0.0042], ["Si", "4a", 0.272, 0.224, 0.248], ["S", "4a", 0.0135, 0.2573, 0.4893], ["S", "4a", 0.2028, 0.2418, 0.066], ["S", "4a", 0.2087, 0.018, 0.8016], ["S", "4a", 0.2195, 0.4673, 0.3144], ["S", "4a", 0.3945, 0.2273, 0.6189], ["S", "4a", 0.4543, 0.2374, 0.3077]], "relaxed_in": "RPBE", "starting_structure": "a measured one from the Crystallography Open Database", "before_relaxation": {"space_group": "Cc", "cell": {"a": 12.074, "b": 7.022, "c": 12.08, "beta": 110.06}, "sites": [["Li", "4a", 0, 0.0979, 0], ["Li", "4a", 0.2106, 0.3069, 0.6538], ["In", "4a", 0.0235, 0.402, 0.3089], ["In", "4a", 0.3443, 0.0703, 0.0039], ["Si", "4a", 0.2761, 0.2326, 0.2491], ["S", "4a", 0.0171, 0.2553, 0.4912], ["S", "4a", 0.2023, 0.2611, 0.0637], ["S", "4a", 0.2066, 0.0141, 0.7994], ["S", "4a", 0.2287, 0.4776, 0.3252], ["S", "4a", 0.397, 0.2287, 0.6183], ["S", "4a", 0.4616, 0.2431, 0.3035]]}}, "measured": ["Measured at an unlisted temperature: a = 12.074 Å, b = 7.022 Å, c = 12.080 Å and β = 110.06° (Yin et al., Inorganic Chemistry, 2012; COD 4329223). The relaxed volume is 11.3% larger. In the measured cell, the relaxed fractional coordinates put every atom within 0.15 Å of its measured place."], "notes_on_the_results": {"notes": ["Relaxed Li₂In₂SiS₆: space group Cc, 22 atoms in the primitive cell, 24.33 Å³ per atom, 2.88 g/cm³", "Neighbours: Li1 and Li2 have 4 S at 2.56 to 2.67 Å [LiS₄, with angles of 90 to 124°]. In1 and In2 have 4 S at 2.52 to 2.57 Å [InS₄ tetrahedron, angles 94 to 119°]. Si has 4 S (3 at 2.14 and 1 at 2.16 Å) [SiS₄ tetrahedron, angles 105 to 113°]. S1 and S5 have 2 In at 2.52 to 2.53 Å and 2 Li at 2.60 to 2.64 Å. S2, S3, S4 and S6 have 1 Si at 2.14 to 2.16 Å, 1 In at 2.52 to 2.57 Å and 1 Li at 2.56 to 2.67 Å. The shortest In–Si distance is 3.65 Å, Li–Si 3.68 Å, In–In 3.77 Å, Li–In 3.90 Å and Li–Li 3.94 Å.", "DFT ends in this structure both from the starting structure and from a learned potential's guess.", "Formation energy: −0.838 eV per atom, from bcc Li (space group Im-3m), tetragonal In (space group I4/mmm), Si (space group Fd-3m) and orthorhombic S₈ (space group Fddd).", "Magnetism: no moments survive from a start with parallel spins.", "Band gap (RPBE): 2.22 eV, direct, at Γ."]}, "run_times": {"this_calculation": ["The learned potential PET-MAD, first guess at the structure, which DFT may not use (22 atoms): 13 s on 4 vCPUs (AMD EPYC).", "RPBE single point, 3 runs (22 atoms): from 38 s (24 k-points, spin-polarised) to 59 s (75 k-points) on 4 vCPUs (Intel Xeon), summing to 2.2 min.", "RPBE relaxation (22 atoms, 24 k-points, 7 steps): 20 s on 16 vCPUs (Intel Xeon).", "RPBE relaxation (22 atoms, 15 k-points, 7 steps): 27 s on 4 vCPUs (Intel Xeon).", "RPBE single point with band energies (22 atoms, 24 k-points, bands at 54 k-points): 13 s on 16 vCPUs (AMD EPYC).", "RPBE single point with band energies (22 atoms, 24 k-points, bands at 5 k-points): 23 s on 4 vCPUs (Intel Xeon).", "Together these used 22 vCPU-minutes."]}}